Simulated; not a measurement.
{"formula": "C3H7O5P", "space_group": "P2_1/c", "property": "band gap", "method": {"name": "HSE06, without phonons or spin–orbit coupling, but for the values that name the coupling", "program": "dft", "known_error": "In our tests on crystals of molecules or rare-gas atoms, HSE06's gap was 2 to 4.6 eV narrower than our G₀W₀'s and 3.8 narrower than one measured band gap, though 0.3 above one edge of absorption."}, "notes": ["Coordinates of k are in the reciprocal axes of the conventional cell."], "values": {"band_gap_eV": 6.91, "gap_type": "indirect", "valence_top_at": "Γ", "conduction_bottom_at": "zone-boundary point k = (0.5, 0.5, −0.5)", "least_direct_gap_eV": 7.03, "least_direct_gap_at": "zone-boundary point k = (0.5, 0.5, 0)", "band_gap_with_spin_orbit_eV": 6.91}, "structure": {"cell": {"a": 5.815, "b": 5.153, "c": 19.462, "beta": 103.31}, "sites": [["C", "4e", 0.047, 0.2148, 0.4432], ["C", "4e", 0.0677, -0.0065, 0.395], ["C", "4e", 0.3203, 0.5764, 0.8936], ["H", "4e", 0.0297, 0.1709, 0.5903], ["H", "4e", 0.0358, 0.5519, 0.1571], ["H", "4e", 0.049, 0.4455, 0.288], ["H", "4e", 0.1849, 0.5758, 0.5261], ["H", "4e", 0.3453, 0.0706, 0.2091], ["H", "4e", 0.4081, 0.6885, 0.9399], ["H", "4e", 0.4253, 0.0985, 0.3924], ["P", "4e", 0.3309, 0.756, 0.8161], ["O", "4e", 0.1742, 0.7315, 0.5569], ["O", "4e", 0.2123, 0.473, 0.3186], ["O", "4e", 0.2165, 0.1657, 0.9785], ["O", "4e", 0.2137, 0.6112, 0.7496], ["O", "4e", 0.4014, 0.198, 0.1768]], "relaxed_in": "r²SCAN+rVV10", "starting_structure": "a measured one from the Crystallography Open Database"}, "ground_state": {"method": "r²SCAN+rVV10", "program": "dft", "energy_above_hull_meV_per_atom": 93, "band_gap_eV": 5.59, "magnetic_order": "none"}, "notes_on_the_results": {"notes": ["Spin–orbit coupling doesn't change the gap in r²SCAN on this structure, and so is taken not to change HSE06's.", "The remaining notes are on the crystal's structure and ground state.", "Its volume ends 7% smaller than in the measured structure from which it began. The calculation leaves out thermal and zero-point expansion."]}, "run_times": {"this_property": ["HSE06 single point with band energies (64 atoms, 12 k-points, bands at 6 k-points): 56 s on 16 vCPUs (Intel Xeon).", "r²SCAN single point, 2 runs (64 atoms): 8 s (18 k-points) and 16 s (72 k-points) on 16 vCPUs (Intel Xeon).", "r²SCAN single point with band energies, 2 runs (64 atoms, 18 k-points): 28 s (bands at 28 k-points) and 39 s (bands at 68 k-points) on 16 vCPUs (Intel Xeon).", "r²SCAN+SOC single point with band energies (64 atoms, 18 k-points, with a search for the band edges over many further k-points): 82 s on 16 vCPUs (Intel Xeon).", "Together these used 61 vCPU-minutes.", "Of these, the runs added for a study of the band edges with spin–orbit coupling (methods run: r²SCAN, r²SCAN+SOC) used 46 vCPU-minutes.", "A calculation may also rest on runs that weren't added for it."]}}